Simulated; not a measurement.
{"series": "B on Ge's site in different crystals", "what_changes": "the host, in order of its band gap", "about": "These values are gathered from the members' own records, and the series may have further members that aren't given here. A pair of members is compared in the methods that have both. The methods disagree on it if two put it in opposite orders, each by more than any stated margin, and it's otherwise too close to tell if one is within that margin. Signs are counted likewise. A percentage is null where the mean size is within the margin. Agreement between methods doesn't show that they're right.", "quantities": [{"quantity": "the donor level, at which it stops being positive, in eV below the conduction-band bottom", "methods_and_checks": ["Each member is one guest atom in a supercell at one k-point, corrected for the cell's size, and usually by a larger cell in r²SCAN, which in narrow gaps has four. With VASP its structures were searched for in PBEsol and relaxed in r²SCAN, with rVV10 where that is named. The hybrids HSE06 and DD-RSH-CAM, in our DFT code, start mainly from those and from each other's, and r²SCAN's levels are set against HSE06's band edges, so the three aren't independent. Spin–orbit coupling is left out. Where an element has several sites, members may be on different ones. A value that isn't settled is left out, and the members' own records have further doubts. On 104 measured levels r²SCAN was 14% of the gap off on average, which passed our mark. It missed on 3d metals on a site and in Ge. On 105 measured levels HSE06 was 13% of the gap off on average, which passed our mark. It missed on 3d metals on a site, on interstitials and in Ge. On 98 measured levels DD-RSH-CAM was 16% of the gap off on average, which passed our mark. It missed on 3d metals on a site, on interstitials, in Ge, on single acceptors, on interstitial hydrogen and on 3d metals. The tests of the method as it's run here weren't blind: the calculation, and our rules for which values count, were refined after results on those cases had been seen, though nothing was fitted to them. In earlier blind tests against measurement, all three passed our mark on hydrogen and missed it on single donors, and r²SCAN passed it on 3d metals and missed it on single acceptors. A level in the gap is never negative, so the tally of signs says nothing here."], "members": [{"member": "Ge (Fd-3m)", "note": "None was found in each method."}, {"member": "GeTe (R3m)", "r²SCAN+rVV10": 0.36, "HSE06": 0.26, "DD-RSH-CAM": 0.2}, {"member": "GeSi3 (P-4m2)", "note": "None was found in each method."}, {"member": "GeSi (F-43m)", "note": "None was found in each method."}, {"member": "GeSe (Pnma)", "note": "It is (+1/−1) in each method.", "r²SCAN+rVV10": 0.43, "HSE06": 0.4, "DD-RSH-CAM": 0.34}, {"member": "Ge4Se3S (P-1)", "note": "It is (+1/−1) in each method.", "r²SCAN+rVV10": 0.47, "HSE06": 0.4, "DD-RSH-CAM": 0.35}, {"member": "Ge4SeS3 (P-1)", "note": "It is (+1/−1) in each method.", "r²SCAN+rVV10": 0.56, "HSE06": 0.55, "DD-RSH-CAM": 0.49}, {"member": "GeSe2 (I-42d)", "note": "It is (+1/−1) in HSE06 and DD-RSH-CAM. It isn't settled in r²SCAN+rVV10.", "HSE06": 2.01, "DD-RSH-CAM": 2.22}, {"member": "GeO2 (P3_121)", "note": "It is (+3/0) in HSE06 and DD-RSH-CAM. It isn't settled in r²SCAN. It was also given starting structures that our other runs suggested, which other members may have lacked.", "HSE06": 4.15, "DD-RSH-CAM": 5.3}], "agreement": {"margin": 0.05, "all methods": {"on_each_member's_sign": {"agree": 6, "disagree": 0}, "on_each_pair's_order": {"agree": 14, "disagree": 0, "too_close_to_tell": 1}}, "DD-RSH-CAM against HSE06": {"on_each_member's_sign": {"agree": 6, "disagree": 0}, "on_each_pair's_order": {"agree": 14, "disagree": 0, "too_close_to_tell": 1}, "mean_difference": 0.188, "mean_absolute_difference_as_percent_of_the_mean_size": 20.5, "mean_absolute_difference_in_changes_between_members_as_percent_of_their_mean_size": 28.1}, "r²SCAN+rVV10 against HSE06": {"on_each_member's_sign": {"agree": 4, "disagree": 0}, "on_each_pair's_order": {"agree": 5, "disagree": 0, "too_close_to_tell": 1}, "mean_difference": 0.0525, "mean_absolute_difference_as_percent_of_the_mean_size": 13.0, "mean_absolute_difference_in_changes_between_members_as_percent_of_their_mean_size": 35.6}}}, {"quantity": "the acceptor level, at which it turns negative, in eV above the valence-band top", "methods_and_checks": ["Each member is one guest atom in a supercell at one k-point, corrected for the cell's size, and usually by a larger cell in r²SCAN, which in narrow gaps has four. With VASP its structures were searched for in PBEsol and relaxed in r²SCAN, with rVV10 where that is named. The hybrids HSE06 and DD-RSH-CAM, in our DFT code, start mainly from those and from each other's, and r²SCAN's levels are set against HSE06's band edges, so the three aren't independent. Spin–orbit coupling is left out. Where an element has several sites, members may be on different ones. A value that isn't settled is left out, and the members' own records have further doubts. On 104 measured levels r²SCAN was 14% of the gap off on average, which passed our mark. It missed on 3d metals on a site and in Ge. On 105 measured levels HSE06 was 13% of the gap off on average, which passed our mark. It missed on 3d metals on a site, on interstitials and in Ge. On 98 measured levels DD-RSH-CAM was 16% of the gap off on average, which passed our mark. It missed on 3d metals on a site, on interstitials, in Ge, on single acceptors, on interstitial hydrogen and on 3d metals. The tests of the method as it's run here weren't blind: the calculation, and our rules for which values count, were refined after results on those cases had been seen, though nothing was fitted to them. In earlier blind tests against measurement, all three passed our mark on hydrogen and missed it on single donors, and r²SCAN passed it on 3d metals and missed it on single acceptors. A level in the gap is never negative, so the tally of signs says nothing here."], "members": [{"member": "Ge (Fd-3m)", "note": "A hydrogen-like model gives it in each method.", "r²SCAN": 0.01, "HSE06": 0.01, "DD-RSH-CAM": 0.01}, {"member": "GeTe (R3m)", "r²SCAN+rVV10": 0.64, "HSE06": 0.67, "DD-RSH-CAM": 0.44}, {"member": "GeSi3 (P-4m2)", "note": "A hydrogen-like model gives it in each method.", "r²SCAN": 0.03, "HSE06": 0.03, "DD-RSH-CAM": 0.03}, {"member": "GeSi (F-43m)", "note": "A hydrogen-like model gives it in each method.", "r²SCAN": 0.03, "HSE06": 0.03, "DD-RSH-CAM": 0.03}, {"member": "GeSe (Pnma)", "note": "It is (+1/−1) in each method.", "r²SCAN+rVV10": 0.93, "HSE06": 0.97, "DD-RSH-CAM": 0.96}, {"member": "Ge4Se3S (P-1)", "note": "It is (+1/−1) in each method.", "r²SCAN+rVV10": 0.99, "HSE06": 1.07, "DD-RSH-CAM": 1.06}, {"member": "Ge4SeS3 (P-1)", "note": "It is (+1/−1) in each method.", "r²SCAN+rVV10": 1.06, "HSE06": 1.08, "DD-RSH-CAM": 1.08}, {"member": "GeSe2 (I-42d)", "note": "It is (+1/−1) in HSE06 and DD-RSH-CAM. It rests on a trapped carrier's orbital in r²SCAN+rVV10.", "r²SCAN+rVV10": 0.59, "HSE06": 0.43, "DD-RSH-CAM": 0.63}, {"member": "GeO2 (P4_2/mnm)", "note": "It rests on a trapped carrier's orbital in r²SCAN. It isn't settled in HSE06.", "r²SCAN": 1.4, "DD-RSH-CAM": 2.2}, {"member": "GeO2 (P3_121)", "note": "It rests on a trapped carrier's orbital in r²SCAN. It was also given starting structures that our other runs suggested, which other members may have lacked.", "r²SCAN": 2.56, "HSE06": 2.03, "DD-RSH-CAM": 4.14}], "agreement": {"margin": 0.05, "all methods": {"on_each_member's_sign": {"agree": 7, "disagree": 0, "too_close_to_tell": 3}, "on_each_pair's_order": {"agree": 35, "disagree": 1, "too_close_to_tell": 4}}, "HSE06 against DD-RSH-CAM": {"on_each_member's_sign": {"agree": 6, "disagree": 0, "too_close_to_tell": 3}, "on_each_pair's_order": {"agree": 31, "disagree": 1, "too_close_to_tell": 4}, "mean_difference": -0.229, "mean_absolute_difference_as_percent_of_the_mean_size": 30.5, "mean_absolute_difference_in_changes_between_members_as_percent_of_their_mean_size": 45.0}, "r²SCAN against DD-RSH-CAM": {"on_each_member's_sign": {"agree": 2, "disagree": 0, "too_close_to_tell": 3}, "on_each_pair's_order": {"agree": 7, "disagree": 0, "too_close_to_tell": 3}, "mean_difference": -0.476, "mean_absolute_difference_as_percent_of_the_mean_size": 37.1, "mean_absolute_difference_in_changes_between_members_as_percent_of_their_mean_size": 38.0}, "r²SCAN+rVV10 against DD-RSH-CAM": {"on_each_member's_sign": {"agree": 5, "disagree": 0}, "on_each_pair's_order": {"agree": 8, "disagree": 0, "too_close_to_tell": 2}, "mean_difference": 0.008, "mean_absolute_difference_as_percent_of_the_mean_size": 8.6, "mean_absolute_difference_in_changes_between_members_as_percent_of_their_mean_size": 32.7}}}, {"quantity": "formation energy from the elements at 0 K, with the Fermi level in mid-gap, in eV", "methods_and_checks": ["The guest comes from its element at 0 K, and any atom that it replaces returns to its own, so no compound limits their chemical potentials. The Fermi level is in the middle of HSE06's gap, and each method has its own lowest charge there. The elements have r²SCAN's structures and magnetic orders in each method, but for weak moments and moves worth under 0.05 eV, and any change that r²SCAN found in a larger supercell is added in each. Unless it's noted otherwise, the r²SCAN and rev-vdW-DF2 values are VASP's, shifted by our DFT code's difference from it on single points in r²SCAN. The HSE06 value comes from the same code and supercells as its levels, with no dispersion forces. The rev-vdW-DF2 value comes from single points in VASP on r²SCAN's structures and spins, at each charge within 0.5 eV of the lowest in r²SCAN. HSE06's and rev-vdW-DF2's formation energies haven't been checked against measurements."], "members": [{"member": "Ge (Fd-3m)", "r²SCAN": 0.69, "HSE06": 0.75, "rev-vdW-DF2": 0.36}, {"member": "GeTe (R3m)", "r²SCAN+rVV10": 2.36, "HSE06": 2.41, "rev-vdW-DF2": 2.58}, {"member": "GeSi3 (P-4m2)", "r²SCAN": 0.62, "HSE06": 0.67, "rev-vdW-DF2": 0.31}, {"member": "GeSi (F-43m)", "r²SCAN": 0.46, "HSE06": 0.51, "rev-vdW-DF2": 0.12}, {"member": "GeSe (Pnma)", "r²SCAN+rVV10": 1.53, "HSE06": 1.39, "rev-vdW-DF2": 1.62}, {"member": "Ge4Se3S (P-1)", "r²SCAN+rVV10": 1.44, "HSE06": 1.32, "rev-vdW-DF2": 1.56}, {"member": "Ge4SeS3 (P-1)", "r²SCAN+rVV10": 1.08, "HSE06": 0.95, "rev-vdW-DF2": 1.17}, {"member": "GeSe2 (I-42d)", "r²SCAN+rVV10": 0.59, "HSE06": 0.56, "rev-vdW-DF2": 0.58}, {"member": "GeO2 (P4_2/mnm)", "r²SCAN": 1.93, "rev-vdW-DF2": 1.51}, {"member": "GeO2 (P3_121)", "note": "It was also given starting structures that our other runs suggested, which other members may have lacked.", "r²SCAN": 0.24, "HSE06": 0.18, "rev-vdW-DF2": -0.05}], "agreement": {"margin": 0.1, "all methods": {"on_each_member's_sign": {"agree": 9, "disagree": 0, "too_close_to_tell": 1}, "on_each_pair's_order": {"agree": 35, "disagree": 2, "too_close_to_tell": 3}}, "HSE06 against rev-vdW-DF2": {"on_each_member's_sign": {"agree": 8, "disagree": 0, "too_close_to_tell": 1}, "on_each_pair's_order": {"agree": 31, "disagree": 2, "too_close_to_tell": 3}, "mean_difference": 0.0544, "mean_absolute_difference_as_percent_of_the_mean_size": 26.9, "mean_absolute_difference_in_changes_between_members_as_percent_of_their_mean_size": 32.4}, "r²SCAN against rev-vdW-DF2": {"on_each_member's_sign": {"agree": 4, "disagree": 0, "too_close_to_tell": 1}, "on_each_pair's_order": {"agree": 9, "disagree": 0, "too_close_to_tell": 1}, "mean_difference": 0.338, "mean_absolute_difference_as_percent_of_the_mean_size": 71.9, "mean_absolute_difference_in_changes_between_members_as_percent_of_their_mean_size": 8.6}, "r²SCAN+rVV10 against rev-vdW-DF2": {"on_each_member's_sign": {"agree": 5, "disagree": 0}, "on_each_pair's_order": {"agree": 9, "disagree": 0, "too_close_to_tell": 1}, "mean_difference": -0.102, "mean_absolute_difference_as_percent_of_the_mean_size": 7.1, "mean_absolute_difference_in_changes_between_members_as_percent_of_their_mean_size": 11.0}}}]}